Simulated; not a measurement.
{"formula": "CsSb(SO4)F2", "space_group": "Pna2_1", "property": "electric field gradients and quadrupole couplings", "method": {"name": "r²SCAN", "program": "dft", "known_error": "In our tests on 74 crystals, 83 quadrupole couplings of various elements lay typically 10% from the measured ones, and within 25% four times in five, though small ones can be far off."}, "notes": ["The gradients are for atoms at rest. Vzz is the tensor's principal value of largest size. A coupling is the size of eQVzz/h, for the isotope's tabulated quadrupole moment Q (Stone, IAEA, INDC(NDS)-0833, 2021). A site's number counts its element's sites in the structure's order.", "Spin–orbit coupling is left out, which can move the gradients at and beside Sb. In our tests it moved some heavy elements' by next to nothing, and Bi's in Bi₂Se₃ by over half.", "The remaining notes are on the crystal's structure and ground state.", "The gap in r²SCAN is typically 20 to 30% too narrow, by our tests.", "With spin–orbit coupling a gap in r²SCAN is usually too narrow, so it needn't be nearer the real one than the gap without."], "caution": "The crystal's structure or ground state is in some doubt; see the notes after the results.", "values": {"sites": {"Cs": {"Vzz_1e21_V_per_m2": 3.63, "asymmetry": 0.43, "isotope": "133Cs", "quadrupole_coupling_size_MHz": 0.301, "highest_NQR_line_MHz": 0.063}, "Sb": {"Vzz_1e21_V_per_m2": -38.2, "asymmetry": 0.24, "Vzz_axis": "at 39° to its shortest bond (to F)", "isotope": "121Sb", "quadrupole_coupling_size_MHz": 501, "highest_NQR_line_MHz": 149}, "S": {"Vzz_1e21_V_per_m2": -3.4, "asymmetry": 0.66, "isotope": "33S", "quadrupole_coupling_size_MHz": 5.71, "highest_NQR_line_MHz": 3.05}, "O1": {"Vzz_1e21_V_per_m2": 13.0, "asymmetry": 0.11, "isotope": "17O", "quadrupole_coupling_size_MHz": 8.05, "highest_NQR_line_MHz": 2.41}, "O2": {"Vzz_1e21_V_per_m2": 15.2, "asymmetry": 0.15, "isotope": "17O", "quadrupole_coupling_size_MHz": 9.38, "highest_NQR_line_MHz": 2.8}, "O3": {"Vzz_1e21_V_per_m2": 12.8, "asymmetry": 0.0, "isotope": "17O", "quadrupole_coupling_size_MHz": 7.91, "highest_NQR_line_MHz": 2.37}, "O4": {"Vzz_1e21_V_per_m2": 15.0, "asymmetry": 0.16, "isotope": "17O", "quadrupole_coupling_size_MHz": 9.28, "highest_NQR_line_MHz": 2.77}, "F1": {"Vzz_1e21_V_per_m2": 12.0, "asymmetry": 0.07}, "F2": {"Vzz_1e21_V_per_m2": 12.9, "asymmetry": 0.06}}}, "structure": {"cell": {"a": 9.995, "b": 11.586, "c": 5.378}, "sites": [["Cs", "4a", 0.0176, 0.1624, 0], ["Sb", "4a", 0.1713, 0.5793, -0.0088], ["S", "4a", 0.2034, 0.3638, 0.4383], ["O", "4a", 0.0836, 0.3339, 0.5808], ["O", "4a", 0.158, 0.418, 0.1951], ["O", "4a", 0.2053, 0.9392, 0.0721], ["O", "4a", 0.2245, 0.7561, 0.8554], ["F", "4a", 0.1352, 0.0635, 0.5224], ["F", "4a", 0.174, 0.6513, 0.3156]], "relaxed_in": "r²SCAN", "starting_structure": "a calculated one from the Materials Project"}, "ground_state": {"method": "r²SCAN", "program": "dft", "energy_above_hull_meV_per_atom": 0, "magnetic_order": "none"}, "notes_on_the_results": {"notes": ["By Löwdin's projections, Sb's p orbital along the axis of Vzz holds 0.69 electrons, and the two across it 0.44 each on average. These counts move charge from anions to cations, so they compare only between sites with like neighbours, and to about 0.03 electron. In our tests such counts followed large changes of a gradient, but not always those of about 10%.", "The remaining notes are on the crystal's structure and ground state.", "The ground state's band edges weren't searched for again with spin–orbit coupling, so its gap with that may be too wide."]}, "run_times": {"this_property": ["r²SCAN single point with electric field gradients (36 atoms, 72 k-points): 34 s on 16 vCPUs (Intel Xeon).", "r²SCAN single point (36 atoms, 72 k-points): 58 s on 16 vCPUs (Intel Xeon).", "Together these used 25 vCPU-minutes."]}}